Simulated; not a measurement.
{"formula": "SnSe", "space_group": "Pnma", "property": "point defect", "of": {"defect": "F on Se's site"}, "method": {"name": "HSE06 supercell at one k-point, with the atoms held where r²SCAN+rVV10 left them after a search in PBEsol, and corrected for its size", "program": "VASP 6.6.1, with our DFT code for the band gap and the permittivities, and pydefect 0.10.1 for the correction"}, "notes": ["Charges from +1 to −1 were calculated, in a supercell of 48 atoms whose images lie 10.0 Å apart. There, at one mean-value k-point, away from Γ, VASP relaxed twelve defect structures with PBEsol, and then, with r²SCAN+rVV10, the best at each charge that the defect held. A relaxation stops, often at its first step in the second functional, once it is predicted to gain under 4 meV more in the first or 8 meV in the second, and that gain is counted. One that runs out of steps may have up to 50 meV left. The size correction (after Kumagai and Oba) uses a static permittivity of 26 to 37 by axis.", "Only the nearest neighbours are listed, so longer bonds may be left out.", "A shallow level's depth isn't the hybrid's own, since the model takes its mass and permittivity from the study in r²SCAN."], "caution": "The crystal's structure or ground state is in some doubt; see the notes after the results.", "values": {"host_band_gap_eV": 1.04, "stable_charges": [1, 0], "transition_levels": [{"charges": "+1/0", "above_valence_band_eV": 1.04, "below_conduction_band_eV": 0.0, "kind": "shallow donor"}]}, "structure": {"cell": {"a": 11.528, "b": 4.121, "c": 4.577}, "sites": [["Sn", "4c", 0.1179, 0.25, 0.1162], ["Se", "4c", 0.3536, 0.25, 0.0145]], "relaxed_in": "r²SCAN+rVV10", "starting_structure": "a calculated one from the Open Quantum Materials Database"}, "ground_state": {"method": "r²SCAN+rVV10", "program": "our DFT code", "energy_above_hull_meV_per_atom": 0, "magnetic_order": "none"}, "notes_on_the_results": {"notes": ["VASP then ran HSE06 on three of the defect's structures and on the perfect cell, with the atoms held. Those are the states that were stable in r²SCAN or might become so, and the hybrid hasn't tested any other charge. The valence-band top is the perfect cell's highest level, moved by r²SCAN's step from its k-point to the true top, and the gap of 1.0 eV is HSE06's by our DFT code. These values leave out spin–orbit coupling, which narrows the ground state's gap by 0.03 eV.", "As the Fermi level rises through the gap, the defect's charge goes from +1 to 0. (+1/0) is shallow: no deeper state of its electron was found, and a hydrogen-like model with a calculated band mass of 0.24 free-electron masses binds it by under 0.01 eV. No negative state was found to be stable in the gap (though the crossing (+1/−1) lies only 0.03 eV inside the conduction band).", "Counting from the valence-band top, the study from r²SCAN+rVV10's energies, in the same gap, has (+1/−1) at 0.97 eV.", "At a charge of +1, it has 2 Sn at 2.21 to 2.26 Å, where Se had 3 Sn at 2.77 Å (of which 1 Sn is now 3.61 Å away), and lies 0.8 Å off the site.", "The remaining notes are on the crystal's structure and ground state.", "The crystal's relaxation began in space group Pmc2_1 with 8 atoms in the primitive cell, and ended within 0.03 Å of the higher symmetry of space group Pnma.", "At its size, the gap in r²SCAN+rVV10 is typically 20 to 40% too narrow, by our tests, and can be under half the real one."], "on_the_method": {"known_error": "Twenty donors' levels were 0.13 eV from measured ones on average, but the eight deeper than 0.1 eV were 0.3 off and the worst 1.2."}}, "run_times": {"this_property": ["Our DFT code, r²SCAN single point, 2 runs (8 atoms): 8 s (48 k-points) and 13 s (192 k-points) on 4 vCPUs (AMD EPYC).", "Our DFT code, r²SCAN single point with band energies, 3 runs (8 atoms, 48 k-points): from 11 s (bands at 27 k-points) to 17 s (bands at 50 k-points) on 4 vCPUs (AMD EPYC), summing to 45 s.", "Our DFT code, HSE06 single point with band energies (8 atoms, 72 k-points, bands at 5 k-points): 94 s on 16 vCPUs (AMD EPYC).", "Our DFT code, r²SCAN single point with band energies (8 atoms, 96 k-points, bands at 4 k-points): 16 s on 4 vCPUs (Intel Xeon).", "Our DFT code, r²SCAN DFPT Γ-point phonons, permittivity and Born charges with their ground state (8 atoms, 100 k-points, 440-point k-mesh for the density and further k-points of its own for the field's response): 2.2 min on 16 vCPUs (AMD EPYC).", "pydefect, finite-size charge corrections, 12 runs: 2 to 3 s each on 4 vCPUs (AMD EPYC), summing to 34 s.", "Its runs, timed or not, include those on the perfect crystal, and the semilocal search for the defect's structures."]}}